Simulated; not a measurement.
{"title": "H₂O breaking the last Si–O back bond of (*O)Si(OH)₃, with NH₃ as the proton's relay, on amorphous SiO₂ with 4.1 OH per nm² (after 2 H₂O), at site 1", "sort": "cleavage of the last back bond", "process": "chemical etching, by neutral molecules or atoms in a vacuum, with no ions, light or solvent", "equation": "(*O)Si(OH)₃ + H₂O(g) + NH₃(g) → *OH + NH₃(g) + Si(OH)₄(g)", "notation": "A star marks an atom that is bound to the rest of the solid, a dot a dangling bond, and (g) one molecule or atom in the gas.", "surface": "amorphous SiO₂ with 4.1 OH per nm². The surface had already been through (*O)₃Si(OH) + H₂O(g) → (*O)₂Si(OH)₂ + *OH. Then came (*O)₂Si(OH)₂ + H₂O(g) → (*O)Si(OH)₃ + *OH. Each earlier step gave the lowest such product that a search found, whatever its barrier. The values are those of this slab's site 1 alone, and a glass's other sites can differ widely, even with the same formula.", "molecules": ["H₂O, water", "NH₃, ammonia"], "series": [{"series": "A molecule breaks one of a surface atom's bonds (the etchant: H₂O; the surface: amorphous SiO₂ with 4.1 OH per nm²; the site: 1; the bond: to *O (a back bond); the atom's end groups: (OH)₃; the atom's bonds to the solid: 1; the earlier steps: 2 × H₂O)", "what_changes": "the proton's relay", "here": "NH₃"}, {"series": "A molecule breaks one of a surface atom's bonds (the etchant: H₂O; the proton's relay: NH₃; the atom's end groups: (OH)₃; the atom's bonds to the solid: 1; the earlier steps: 2 × H₂O; the kind of bond: one to the solid)", "what_changes": "the surface and its site", "here": "amorphous SiO₂ with 4.1 OH per nm²; site 1; (*O)Si(OH)₃; bond to *O (a back bond)"}, {"series": "A molecule breaks one of a surface atom's bonds (the etchant: H₂O; the proton's relay: NH₃; the surface: amorphous SiO₂ with 4.1 OH per nm²; the site: 1; the atom's end groups at first: (OH); the kind of bond: one to the solid; the earlier steps' gas: H₂O)", "what_changes": "the number of earlier steps on that atom", "here": "2, (*O)Si(OH)₃, bond to *O (a back bond)"}], "method": {"slab": "The slab was cut from a glass that the learned potential PET-MAD-S 1.6 quenched from the melt, and that r²SCAN+rVV10 relaxed to zero stress. Its lower part is held, and the cut bonds there are capped with H or OH. That potential chose which silanols to condense, and annealed the top, and r²SCAN+rVV10 then chose among several forms. For this record DFT relaxed all but the 34 held atoms of the slab's 107 (Si₂₉H₁₆O₆₂), in a periodic cell of 12.05 by 12.04 Å at 91° (1.45 nm²) that is 27.5 Å high. The cell's sides and the held atoms' places were set beforehand, with our DFT code, another plane-wave PAW code.", "dft": "Plane-wave PAW DFT in VASP 6.6.1, with a cutoff of 500 eV, the Γ point alone, Gaussian smearing of 0.01 eV and a dipole correction. Each gas is one molecule in a box, at the same cutoff. The PAW datasets are VASP's H_GW, N_GW_new, O_GW_new and Si, whose projectors are applied in real space on slabs. Structures were converged on r²SCAN+rVV10's own forces, to 0.03 eV/Å unless a doubt says otherwise, by our optimiser, in which a learned potential only chooses the next point. Each energy is then a single point from a fresh start, with its total moment held at a whole number. Where a closed shell on a slab had orbitals that polarise easily, or a narrow gap, a start with opposed moments was tried too, and a triplet if that won, if the gap was narrow or, in r²SCAN+rVV10, if one atom had filled and empty levels close together. A molecule with a small gap was tried at other total moments. Other methods began from r²SCAN+rVV10's moments, and on a slab kept an open shell's total. The lowest state is given, and that search can miss a lower one. The values in HSE06-D3(BJ), rev-vdW-DF2 and RPBE are such single points on r²SCAN+rVV10's structures, and not those methods' own minima or saddles. RPBE has no dispersion term, so can put a state that dispersion binds, as it does a large adsorbed molecule, far too high. Short launches in RPBE start each run, seed its spins, and print the charges of r²SCAN+rVV10's orbitals, which they then hold still. Their energies and forces, of which VASP can warn, aren't used. HSE06's exact exchange is on VASP's coarser grid (PRECFOCK = Fast), which by an estimate puts about 1% of such cases off by 0.02 to 0.05 eV, or over 10% of a small value.", "search": "Paths were searched with the potential PET-MAD (PET-MAD-S 1.6, learned from r²SCAN without spin), with D3(BJ) added. From 1 choice of reacting atoms it relaxed 432 poses with the bonds half made, tried to climb from 61 of them to saddles, and drove the bonds from 30 other starts, and found 8 paths, repeats included. 5 of the lowest paths were then tried in DFT. Each saddle has a negative curvature in DFT, and was followed down on both sides. A lower path, or another reaction altogether, may exist. Any barrier between the gas and the path's start wasn't searched for in DFT. Beside those counts, a second search from 40 new starts, with another learned potential, offered DFT two further paths. The lowest product was also sought by a second search, from new starts. Adsorbed forms were then sought again, by 236 relaxations on PET-MAD, this time also keeping those in which a proton passes to a base. DFT relaxed 1 of the new forms, which gave the adsorbed complex. ", "clusters": "A value “on a cluster” is the slab's in HSE06-D3(BJ), plus the named method's less HSE06-D3(BJ)'s on H11NO5Si2, which is cut from each structure around the reacting atoms, with H on its 3 cut bonds. A gas is its own cluster. Those runs are PySCF's, all-electron and scalar-relativistic (X2C), with density fitting and no counterpoise correction. The functionals are in x2c-TZVPPall with added diffuse functions, and the VV10 and rVV10 terms are evaluated on densities that were converged without them. CCSD(T) is on restricted Hartree–Fock orbitals in x2c-TZVPPall, with a frozen core, and without the empty natural orbitals that MP2 and HSE06 hardly fill. MP2 adds those orbitals and the step to x2c-QZVPPall with diffuse functions, without extrapolating. Whatever the cluster leaves out, such as most of a molecule's binding by dispersion, stays the hybrid's. In six steps of deposition, ωB97M-V's values on a cluster lay a mean 0.07 eV (6%) from its values on the whole slab in our DFT code, mostly binding more, and 0.19 eV (25%) for one adsorption.", "zero_point_terms": "They are harmonic, from the vibrations of 17 atoms at and around the reacting bonds, with all the others held. DFT's are from central differences of 0.03 Å, which soften the turning of an X–H, so that a free H₂'s or HF's reads up to about 200i cm⁻¹. "}, "known_errors": ["Where 17 saddles from the same search were set against experiments, mostly for small molecules on silicon and metals, r²SCAN+rVV10's energy from the gas was off by 0.38 eV on average (70% of their mean size), and too low in 16. Against seven measured activation energies of eliminations from silanes, halodisilanes and germanes in the gas, r²SCAN+rVV10 with zero-point terms was off by 0.18 eV on average (8%), and missed our mark on the changes between like reactions (0.28 eV off, or about 100% of their mean size). On those molecules ωB97M-V (7%) and CCSD(T) (5%) met our marks. The highest step of one atom's removal didn't predict the measured activation energies of eight whole etches of Si and SiO₂, and missed our mark. Three of those, all by halogens or their atoms, had a stage for which no path to a stable product was found, and the other five were off by 0.8 eV on average (about 80%). These checks, and any counts of repeated searches, are from calculations in our DFT code, another code. The quickest 26 of 28 steps that were searched afresh in both codes had the same sort of outcome, though in one a search found only a part of the path. Their r²SCAN+rVV10 barriers and other energies differed by a mean 0.018 eV (under 2%), and by at most 0.05 eV but for two reaction energies (0.13 and 0.28 eV), whose searches probably found different products. The other 2 weren't compared.", "In a random 44 steps with a whole barrier, a harder search from another seed moved that by a mean 0.04 eV (3%), and lowered no highest saddle by over 0.05 eV, but in two it found only a barrier 0.3 or 0.5 eV (5 or 48%) higher. Of eight with a partial or stray path, it lowered one by 1.05 eV (75% of those barriers' mean). Of 11 with no barrier, it gave a saddle in one. ", "Energies are electronic ones, extrapolated to no smearing, with no zero-point, thermal or entropy terms and no spin–orbit coupling. They hold for this slab and coverage, and the slab's size wasn't varied for this case.", "A lower adsorbed form may still lie nearby. ", "A surface that earlier steps prepared may not be in its lowest form. "], "doubts": ["This is one patch of 1.5 nm² of one glass, whose sites differ from each other and from other patches'. It has strained small rings, and hollows about 5 Å deep.", "Some of these results are doubtful; see the notes after them."], "reacting_bonds": {"mechanism_searched": "The reacting Si atom gains OH, and the O atom from which it parts gains H. The proton goes by way of NH₃, which takes it and gives up one of its own.", "site_and_mechanism": "by a relay", "bonds_to_form": ["Si74–O108", "N111–H109", "O63–H112"], "bonds_to_break": ["O108–H109", "N111–H112", "Si74–O63"]}, "outcome": "Three saddles were found on the path. The step's largest rise is from the adsorbed complex to the products apart. ", "values": [{"quantity": "barrier", "definition": "The energy of saddle 2 less that of the adsorbed complex. It's the path's largest rise from a minimum to a later saddle. The path itself starts 0.60 eV above the latter, and no barrier between those two was calculated.", "eV": {"r²SCAN+rVV10": 1.05, "CCSD(T) on a cluster": null, "HSE06-D3(BJ)": 1.17, "rev-vdW-DF2": 1.04, "RPBE": 1.35, "ωB97M-V on a cluster": null}, "agreement": "The slab's 3 methods with dispersion span 0.13 eV, or 12% of r²SCAN+rVV10's value.", "zero_point_term_to_add_eV": {"r²SCAN+rVV10": 0.04}}, {"quantity": "saddle's energy from the gas", "definition": "The energy of saddle 2 less that of the reactants apart. It's negative where the saddle lies below the gas's level.", "eV": {"r²SCAN+rVV10": -0.49, "CCSD(T) on a cluster": null, "HSE06-D3(BJ)": -0.29, "rev-vdW-DF2": -0.44, "RPBE": 0.59, "ωB97M-V on a cluster": null}, "agreement": "The slab's 3 methods with dispersion agree on the sign, and span 0.20 eV, or 41% of r²SCAN+rVV10's value. RPBE, without dispersion, has the opposite sign to r²SCAN+rVV10.", "zero_point_term_to_add_eV": {"r²SCAN+rVV10": 0.24}}, {"quantity": "reverse barrier", "definition": "The energy of saddle 2 less that of intermediate 3. It's the largest such rise on the way back from the path's end.", "eV": {"r²SCAN+rVV10": 0.85, "CCSD(T) on a cluster": null, "HSE06-D3(BJ)": 0.97, "rev-vdW-DF2": 0.98, "RPBE": 1.46, "ωB97M-V on a cluster": null}, "agreement": "The slab's 3 methods with dispersion span 0.13 eV, or 15% of r²SCAN+rVV10's value.", "zero_point_term_to_add_eV": {"r²SCAN+rVV10": 0.03}}, {"quantity": "largest rise", "definition": "Each method's own largest rise from one state to a later one, between the reactants and the products, among the states that it calculated. In r²SCAN+rVV10 it's from the adsorbed complex to the products apart.", "eV": {"r²SCAN+rVV10": 2.43, "CCSD(T) on a cluster": null, "HSE06-D3(BJ)": 2.39, "rev-vdW-DF2": 2.27, "RPBE": 1.35, "ωB97M-V on a cluster": null}, "agreement": "The slab's 3 methods with dispersion span 0.16 eV, or 7% of r²SCAN+rVV10's value.", "zero_point_term_to_add_eV": {"r²SCAN+rVV10": -0.2}}, {"quantity": "adsorption energy", "definition": "The energy of the adsorbed complex less that of the reactants apart. It's negative where the gas binds, before it reacts. Only places near the reacting sites were searched.", "eV": {"r²SCAN+rVV10": -1.54, "CCSD(T) on a cluster": -1.34, "HSE06-D3(BJ)": -1.46, "rev-vdW-DF2": -1.49, "RPBE": -0.76, "ωB97M-V on a cluster": -1.37}, "agreement": "The slab's 3 methods with dispersion agree on the sign, and span 0.08 eV, or 5% of r²SCAN+rVV10's value. RPBE, without dispersion, has the same sign as r²SCAN+rVV10.", "zero_point_term_to_add_eV": {"r²SCAN+rVV10": 0.2}}, {"quantity": "reaction energy", "definition": "The energy of the products apart less that of the reactants apart. It's negative where the step releases energy. The surface after was relaxed from this path's end, and may not be in its lowest form.", "eV": {"r²SCAN+rVV10": 0.89, "CCSD(T) on a cluster": null, "HSE06-D3(BJ)": 0.93, "rev-vdW-DF2": 0.79, "RPBE": -0.17, "ωB97M-V on a cluster": null}, "agreement": "The slab's 3 methods with dispersion agree on the sign, and span 0.14 eV, or 16% of r²SCAN+rVV10's value. RPBE, without dispersion, has the opposite sign to r²SCAN+rVV10.", "zero_point_term_to_add_eV": {"r²SCAN+rVV10": 0.0}}, {"quantity": "reaction energy to the lowest product found", "definition": "The same equation's energy, to the lowest product of a separate search over sites and conformers, which a learned potential proposed and DFT relaxed. No path to that product is given. This case's series take this value. Its route or site: by a relay. In it O63 is bonded to H112 and Si48; H112 is bonded to O63.", "eV": {"r²SCAN+rVV10": 0.76, "HSE06-D3(BJ)": 0.8, "rev-vdW-DF2": 0.65, "RPBE": -0.31}, "agreement": "The slab's 3 methods with dispersion agree on the sign, and span 0.15 eV, or 20% of r²SCAN+rVV10's value. RPBE, without dispersion, has the opposite sign to r²SCAN+rVV10."}, {"quantity": "reaction energy before anything leaves", "definition": "The energy of the path's end less that of the reactants apart.", "eV": {"r²SCAN+rVV10": -1.22, "CCSD(T) on a cluster": -1.04, "HSE06-D3(BJ)": -1.11, "rev-vdW-DF2": -1.17, "RPBE": -0.53, "ωB97M-V on a cluster": -1.09}, "agreement": "The slab's 3 methods with dispersion agree on the sign, and span 0.11 eV, or 9% of r²SCAN+rVV10's value. RPBE, without dispersion, has the same sign as r²SCAN+rVV10.", "zero_point_term_to_add_eV": {"r²SCAN+rVV10": 0.22}}, {"quantity": "desorption energy of what leaves", "definition": "The energy of the products apart less that of the path's end. It includes the surface's relaxation afterwards, and no barrier to it was searched for.", "eV": {"r²SCAN+rVV10": 2.11, "CCSD(T) on a cluster": null, "HSE06-D3(BJ)": 2.04, "rev-vdW-DF2": 1.96, "RPBE": 0.37, "ωB97M-V on a cluster": null}, "agreement": "The slab's 3 methods with dispersion agree on the sign, and span 0.15 eV, or 7% of r²SCAN+rVV10's value. RPBE, without dispersion, has the same sign as r²SCAN+rVV10.", "zero_point_term_to_add_eV": {"r²SCAN+rVV10": -0.21}}], "rate_constants": {"about": "log₁₀ of rates in s⁻¹ over one saddle at one site, by harmonic transition-state theory. Each takes its method's energies, and r²SCAN+rVV10's quantum vibrations of the atoms that the zero-point terms cover, with those under 50 cm⁻¹ raised to that. The spread is that of the methods with dispersion. It isn't the whole error, since tunnelling, other paths, anharmonic motion and the other atoms' entropy are left out. None is given where a barrier is too low for the theory, or from a molecule that the method binds by under 3kT. They haven't been checked against measurements, and aren't rates of growth or etching.", "tables": [{"of": "From the adsorbed complex over saddle 2. The molecule can desorb instead, so this doesn't rank gases by how readily they react. The products lie above this saddle, so the whole step can be far slower.", "rates": [{"celsius": 25, "log10_per_second": {"r²SCAN+rVV10": -6.6, "HSE06-D3(BJ)": -8.5, "rev-vdW-DF2": -6.4, "RPBE": -11.5}, "spread_in_decades": 2.1}, {"celsius": 250, "log10_per_second": {"r²SCAN+rVV10": 1.3, "HSE06-D3(BJ)": 0.2, "rev-vdW-DF2": 1.4, "RPBE": -1.5}, "spread_in_decades": 1.2}, {"celsius": 600, "log10_per_second": {"r²SCAN+rVV10": 5.5, "HSE06-D3(BJ)": 4.8, "rev-vdW-DF2": 5.6, "RPBE": 3.8}, "spread_in_decades": 0.8}]}, {"of": "Backwards from intermediate 3 over saddle 2. The molecule can desorb instead, so this doesn't rank gases by how readily they react.", "rates": [{"celsius": 25, "log10_per_second": {"r²SCAN+rVV10": -2.8, "HSE06-D3(BJ)": -4.8, "rev-vdW-DF2": -5.1, "RPBE": -13.1}, "spread_in_decades": 2.3}, {"celsius": 250, "log10_per_second": {"r²SCAN+rVV10": 3.7, "HSE06-D3(BJ)": 2.5, "rev-vdW-DF2": 2.3, "RPBE": -2.2}, "spread_in_decades": 1.4}, {"celsius": 600, "log10_per_second": {"r²SCAN+rVV10": 7.1, "HSE06-D3(BJ)": 6.4, "rev-vdW-DF2": 6.3, "RPBE": 3.6}, "spread_in_decades": 0.8}]}]}, "notes": ["The search met a form of the surface 0.09 eV below the one that it began from, and energies count from the lower. A state that doesn't share that form may be too high by about as much.", "Where two minima follow each other on the path, the saddle between them wasn't located. They can differ in conformation or in bonding.", "CCSD(T) on a cluster gave no energy for saddle 1, saddle 2, intermediate 3 and the second leaving gas. That calculation wasn't run.", "ωB97M-V on a cluster gave no energy for saddle 1, saddle 2, intermediate 3 and the second leaving gas. That calculation wasn't run."], "states": {"about": "All of these are r²SCAN+rVV10's, unless a key names another method. An atom's number is its place in the cell, and a bonded neighbour is any atom within about 1.3 times the sum of the covalent radii, which at a saddle can be a mere contact. Energies count from the surface before the step, with any arriving gas far away. An imaginary wavenumber is from DFT's curvature along a direction that the optimiser's model gave, so its size is roughly a lower limit. Stiff vibrations are the harmonic ones above 1300 cm⁻¹, of the atoms around the reacting bonds alone. A slab's gap and edges are those of the whole thin slab at its k-points, surface states and underside included, so they aren't the material's own. Where a molecule has no bound empty level, its LUMO is a state of its box. The dipole is the whole cell's, and is positive where its positive end is on top. Bader's charges are from VASP's smooth valence density, in basins that critic2 found, and in tests lay up to 0.23 e from those of our DFT code (about 6% of Si's, and 10% of H's). ", "in_order": [{"state": "the surface before the step", "is": "a minimum", "lengths_Å": {"Si74–O63": 1.63}, "stiff_vibrations_per_cm": [3376, 3635, 3652, 3833], "bonded_neighbours_Å": {"O63": "Si48 1.61, Si74 1.63", "Si74": "O98 1.60, O102 1.61, O63 1.63, O105 1.64"}, "bader_charges_e": {"O63": -1.63, "Si74": 3.23}, "gap_eV": {"r²SCAN+rVV10": 6.34, "HSE06-D3(BJ)": 7.47}, "band_edges_from_the_vacuum_eV": {"r²SCAN+rVV10": {"highest_filled": -8.3, "lowest_empty": -1.96}, "HSE06-D3(BJ)": {"highest_filled": -9.24, "lowest_empty": -1.77}}, "dipole_e_Å": -0.53, "angles_deg": {"Si74–O63–Si48": 141}}, {"state": "the first arriving gas", "is": "a molecule of H₂O", "lengths_Å": {"O108–H109": 0.96}, "stiff_vibrations_per_cm": [1629, 3778, 3882], "bonded_neighbours_Å": {"O108": "H109 0.96, H110 0.96", "H109": "O108 0.96"}, "bader_charges_e": {"O108": -1.25, "H109": 0.62}, "homo_lumo_gap_eV": {"r²SCAN+rVV10": 7.19, "HSE06-D3(BJ)": 7.95}}, {"state": "the second arriving gas", "is": "a molecule of NH₃", "lengths_Å": {"N111–H112": 1.01}, "stiff_vibrations_per_cm": [1663, 1665, 3449, 3570, 3574], "bonded_neighbours_Å": {"N111": "H113 1.01, H112 1.01, H114 1.01", "H112": "N111 1.01"}, "bader_charges_e": {"N111": -1.23, "H112": 0.41}, "homo_lumo_gap_eV": {"r²SCAN+rVV10": 6.21, "HSE06-D3(BJ)": 6.75}}, {"state": "the adsorbed complex", "is": "a minimum off the path, the lowest that was found with the gas whole, which may lie at another site", "energy_eV": -1.54, "lengths_Å": {"N111–H109": 1.62, "O108–H109": 1.03, "N111–H112": 1.01, "O108–H99": 1.68, "O108–H93": 1.88}, "bonded_neighbours_Å": {"H93": "O92 0.97", "H99": "O98 1.00", "O108": "H110 0.97, H109 1.03", "H109": "O108 1.03", "N111": "H112 1.01, H113 1.02, H114 1.02", "H112": "N111 1.01"}, "bader_charges_e": {"H93": 0.69, "H99": 0.71, "O108": -1.32, "H109": 0.66, "N111": -1.31, "H112": 0.44, "sum over the atoms from the gas": 0.07}, "gap_eV": {"r²SCAN+rVV10": 5.98, "HSE06-D3(BJ)": 7.0}, "dipole_e_Å": -0.35}, {"state": "the path's start", "is": "a minimum", "energy_eV": -0.94, "lengths_Å": {"Si74–O108": 1.98, "N111–H109": 1.53, "O63–H112": 4.37, "O108–H109": 1.07, "N111–H112": 1.02, "Si74–O63": 1.71}}, {"state": "saddle 1", "is": "a saddle", "energy_eV": -0.93, "lengths_Å": {"Si74–O108": 1.89, "N111–H109": 1.3, "O63–H112": 4.25, "O108–H109": 1.21, "N111–H112": 1.02, "Si74–O63": 1.73}, "angles_deg": {"H109–O108–Si74": 103, "O63–Si74–O108": 179, "O108–H109–N111": 173, "H112–N111–H109": 106, "N111–H112–O63": 112, "Si74–O63–H112": 43}, "imaginary_wavenumber_per_cm": 266, "bonded_neighbours_Å": {"O63": "Si48 1.57, Si74 1.73", "Si74": "O102 1.65, O98 1.66, O105 1.69, O63 1.73, O108 1.89", "O108": "H110 0.97, H109 1.21, Si74 1.89", "H109": "O108 1.21, N111 1.30", "N111": "H114 1.01, H113 1.02, H112 1.02, H109 1.30", "H112": "N111 1.02"}, "bader_charges_e": {"O63": -1.62, "Si74": 3.24, "O108": -1.36, "H109": 0.6, "N111": -1.31, "H112": 0.54}, "gap_eV": {"r²SCAN+rVV10": 5.54, "HSE06-D3(BJ)": 6.59}, "dipole_e_Å": -0.08}, {"state": "intermediate 1", "is": "a minimum", "energy_eV": -0.96, "lengths_Å": {"Si74–O108": 1.81, "N111–H109": 1.1, "O63–H112": 4.14, "O108–H109": 1.52, "N111–H112": 1.03, "Si74–O63": 1.76}}, {"state": "intermediate 2", "is": "a minimum", "energy_eV": -0.96, "lengths_Å": {"Si74–O108": 1.81, "N111–H109": 1.11, "O63–H112": 4.86, "O108–H109": 1.51, "N111–H112": 1.02, "Si74–O63": 1.76}}, {"state": "saddle 2", "is": "a saddle", "energy_eV": -0.49, "lengths_Å": {"Si74–O108": 1.66, "N111–H109": 1.02, "O63–H112": 3.76, "O108–H109": 2.44, "N111–H112": 1.05, "Si74–O63": 2.51}, "angles_deg": {"H109–O108–Si74": 83, "O63–Si74–O108": 175, "O108–H109–N111": 118, "H112–N111–H109": 105, "N111–H112–O63": 129, "Si74–O63–H112": 43}, "bonded_neighbours_Å": {"O63": "Si48 1.57", "Si74": "O102 1.63, O105 1.63, O98 1.66, O108 1.66", "O108": "H110 0.97, Si74 1.66", "H109": "N111 1.02", "N111": "H113 1.02, H109 1.02, H114 1.04, H112 1.05", "H112": "N111 1.05"}, "bader_charges_e": {"O63": -1.54, "Si74": 3.21, "O108": -1.47, "H109": 0.56, "N111": -1.37, "H112": 0.56}, "gap_eV": {"r²SCAN+rVV10": 5.08, "HSE06-D3(BJ)": 6.1}, "dipole_e_Å": -0.15}, {"state": "intermediate 3", "is": "a minimum", "energy_eV": -1.33, "lengths_Å": {"Si74–O108": 1.65, "N111–H109": 1.02, "O63–H112": 3.52, "O108–H109": 3.56, "N111–H112": 1.05, "Si74–O63": 3.7}, "bonded_neighbours_Å": {"O63": "Si48 1.59", "Si74": "O105 1.61, O98 1.63, O108 1.65, O102 1.65", "O108": "H110 0.97, Si74 1.65", "H109": "N111 1.02", "N111": "H113 1.02, H109 1.02, H114 1.04, H112 1.05", "H112": "N111 1.05"}, "bader_charges_e": {"O63": -1.52, "Si74": 3.22, "O108": -1.49, "H109": 0.53, "N111": -1.36, "H112": 0.56}, "gap_eV": {"r²SCAN+rVV10": 5.85, "HSE06-D3(BJ)": 6.93}, "dipole_e_Å": -0.39}, {"state": "intermediate 4", "is": "a minimum", "energy_eV": -1.33, "lengths_Å": {"Si74–O108": 1.65, "N111–H109": 1.02, "O63–H112": 1.51, "O108–H109": 3.6, "N111–H112": 1.09, "Si74–O63": 4.61}}, {"state": "saddle 3", "is": "a saddle", "energy_eV": -1.18, "lengths_Å": {"Si74–O108": 1.65, "N111–H109": 1.02, "O63–H112": 1.04, "O108–H109": 3.43, "N111–H112": 1.61, "Si74–O63": 4.23}, "angles_deg": {"H109–O108–Si74": 67, "O63–Si74–O108": 129, "O108–H109–N111": 109, "H112–N111–H109": 102, "N111–H112–O63": 167, "Si74–O63–H112": 56}, "bonded_neighbours_Å": {"O63": "H112 1.04, Si48 1.61", "Si74": "O98 1.62, O102 1.63, O105 1.63, O108 1.65", "O108": "H110 0.96, Si74 1.65", "H109": "N111 1.02", "N111": "H114 1.02, H109 1.02, H113 1.02", "H112": "O63 1.04"}, "bader_charges_e": {"O63": -1.51, "Si74": 3.22, "O108": -1.46, "H109": 0.47, "N111": -1.33, "H112": 0.67}, "gap_eV": {"r²SCAN+rVV10": 5.89, "HSE06-D3(BJ)": 7.05}, "dipole_e_Å": -0.57}, {"state": "the path's end", "is": "a minimum", "energy_eV": -1.22, "lengths_Å": {"Si74–O108": 1.65, "N111–H109": 1.02, "O63–H112": 0.99, "O108–H109": 3.44, "N111–H112": 1.87, "Si74–O63": 4.19}, "bonded_neighbours_Å": {"O63": "H112 0.99, Si48 1.62", "Si74": "O98 1.62, O102 1.63, O105 1.63, O108 1.65", "O108": "H110 0.96, Si74 1.65", "H109": "N111 1.02", "N111": "H114 1.02, H113 1.02, H109 1.02", "H112": "O63 0.99"}, "bader_charges_e": {"O63": -1.5, "Si74": 3.22, "O108": -1.46, "H109": 0.48, "N111": -1.33, "H112": 0.68}, "gap_eV": {"r²SCAN+rVV10": 5.97, "HSE06-D3(BJ)": 7.12}, "dipole_e_Å": -0.53}, {"state": "the surface after the step", "is": "a minimum", "lengths_Å": {"O63–H112": 0.96}, "stiff_vibrations_per_cm": [3581, 3794], "bonded_neighbours_Å": {"O63": "H112 0.96, Si48 1.64", "H112": "O63 0.96"}, "bader_charges_e": {"O63": -1.46, "H112": 0.67}, "gap_eV": {"r²SCAN+rVV10": 6.22, "HSE06-D3(BJ)": 7.36}, "band_edges_from_the_vacuum_eV": {"r²SCAN+rVV10": {"highest_filled": -8.41, "lowest_empty": -2.19}, "HSE06-D3(BJ)": {"highest_filled": -9.38, "lowest_empty": -2.01}}, "dipole_e_Å": -0.69}, {"state": "the first leaving gas", "is": "a molecule of NH₃", "lengths_Å": {"N111–H109": 1.01}, "stiff_vibrations_per_cm": [1661, 1662, 3443, 3564, 3565], "bonded_neighbours_Å": {"H109": "N111 1.01", "N111": "H114 1.01, H113 1.01, H109 1.01"}, "bader_charges_e": {"H109": 0.39, "N111": -1.2}, "homo_lumo_gap_eV": {"r²SCAN+rVV10": 6.21, "HSE06-D3(BJ)": 6.76}}, {"state": "the second leaving gas", "is": "a molecule of SiH₄O₄", "lengths_Å": {"Si74–O108": 1.63}, "stiff_vibrations_per_cm": [3854, 3858, 3862, 3863], "bonded_neighbours_Å": {"Si74": "O105 1.63, O102 1.63, O98 1.63, O108 1.63", "O108": "H110 0.96, Si74 1.63"}, "bader_charges_e": {"Si74": 3.23, "O108": -1.46}, "homo_lumo_gap_eV": {"r²SCAN+rVV10": 7.21, "HSE06-D3(BJ)": 7.93}}]}, "structures": {"about": "Positions in Å of the reacting groups and the atoms that hold them, with the vacuum along +z. The minima and saddles are r²SCAN+rVV10's. The slab is periodic in its plane, so two bonded atoms may be printed a cell apart.", "the path's start": "Si48 7.48 2.56 12.02; O63 6.76 3.26 13.24; Si74 5.28 3.58 14.03; O98 4.65 4.60 12.90; H99 5.17 4.73 12.10; O102 5.93 4.10 15.44; H104 6.89 4.09 15.48; O105 4.82 1.97 13.99; H107 3.98 1.79 14.44; O108 3.57 3.96 14.94; H109 3.72 4.89 15.45; H110 2.94 4.17 14.22; N111 4.09 6.24 16.07; H112 5.11 6.25 15.97; H113 3.73 7.02 15.54; H114 3.88 6.39 17.05", "saddle 1": "Si48 7.48 2.56 12.03; O63 6.75 3.25 13.25; Si74 5.26 3.58 14.05; O98 4.67 4.61 12.88; H99 5.22 4.71 12.10; O102 5.95 4.10 15.45; H104 6.92 4.05 15.46; O105 4.83 1.95 14.00; H107 4.01 1.76 14.46; O108 3.62 3.96 14.92; H109 3.83 5.04 15.42; H110 2.97 4.11 14.22; N111 4.16 6.22 15.87; H112 5.18 6.29 15.76; H113 3.73 6.94 15.30; H114 3.93 6.38 16.84", "saddle 2": "Si48 7.47 2.50 12.09; O63 6.71 2.93 13.39; Si74 4.50 3.46 14.47; O98 4.58 4.47 13.15; H99 5.39 4.26 12.67; O102 5.51 3.89 15.66; H104 6.45 3.84 15.44; O105 4.35 1.87 14.10; H107 3.57 1.46 14.48; O108 3.06 3.95 15.14; H109 4.33 5.96 15.70; H110 2.37 3.98 14.47; N111 4.60 6.59 14.94; H112 4.63 5.98 14.09; H113 3.90 7.31 14.81; H114 5.55 6.98 15.14", "saddle 3": "Si48 7.50 2.56 12.00; O63 6.79 3.18 13.31; Si74 4.23 5.65 15.59; O98 4.57 7.21 15.85; H99 5.52 7.40 15.77; O102 5.18 4.59 16.39; H104 6.14 4.66 16.22; O105 4.30 5.26 14.01; H107 4.15 5.96 13.36; O108 2.71 5.33 16.18; H109 3.77 3.07 13.82; H110 2.73 5.16 17.13; N111 4.45 2.44 14.23; H112 5.82 2.92 13.55; H113 4.55 2.74 15.20; H114 4.05 1.50 14.23", "the path's end": "Si48 7.51 2.57 11.99; O63 6.83 3.27 13.27; Si74 4.23 5.64 15.55; O98 4.59 7.22 15.67; H99 5.55 7.40 15.63; O102 5.18 4.65 16.41; H104 6.14 4.71 16.24; O105 4.26 5.13 14.00; H107 4.17 5.80 13.30; O108 2.72 5.38 16.17; H109 3.99 3.03 14.01; H110 2.73 5.35 17.14; N111 4.47 2.29 14.52; H112 5.95 2.94 13.59; H113 4.50 2.63 15.49; H114 3.88 1.46 14.49"}, "notes_on_the_results": {"doubts": ["The path's start lies 0.60 eV above the adsorbed complex. No path up to it was converged, so a higher saddle may lie there."]}, "run_times": ["search for the lowest product with the learned potential PET-MAD and D3(BJ), 4 runs (104 to 114 atoms): 472 to 949 s each on 16 vCPUs (AMD EPYC, Intel Xeon).", "relaxations with the learned potential PET-MAD and D3(BJ) (107 atoms): 1,003 s on 8 vCPUs (Intel Xeon).", "search for the step's paths with the learned potential PET-MAD and D3(BJ), 2 runs (114 atoms): 19,153 to 19,989 s each on 16 vCPUs (AMD EPYC, Intel Xeon).", "starts for a second search with the learned potential PET-MAD and D3(BJ), 2 runs (114 atoms): 424 to 645 s each on 8 vCPUs (AMD EPYC, Intel Xeon).", "searches for saddles and their ends with a learned potential, and not DFT, 2 runs (114 atoms): 151 to 246 s each on one shared H100.", "single points on a second search's paths with the learned potential PET-MAD and D3(BJ), 2 runs (114 atoms): 493 to 793 s each on 4 vCPUs (AMD EPYC).", "first guesses at the step's saddles with the learned potential PET-MAD and D3(BJ) (110 atoms): 550 s on 16 vCPUs (AMD EPYC).", "relaxations with a learned potential, and not DFT (101 atoms): 26 s on one shared H100.", "checks of the proposed structures with the learned potential PET-MAD and D3(BJ) (110 atoms): 62 s on 8 vCPUs (AMD EPYC).", "search for adsorbed complexes with the learned potential PET-MAD and D3(BJ), 4 runs (114 atoms): 941 to 1,111 s each on 16 vCPUs (AMD EPYC, Intel Xeon).", "single points of a molecule or a capped cluster in HSE06-D3(BJ), ωB97M-V, r²SCAN+rVV10, in a triple-zeta basis, in PySCF, 8 runs (3 to 19 atoms): 8 to 132 s each on 8 vCPUs (AMD EPYC).", "CCSD(T) of a molecule or a capped cluster in a triple-zeta basis, with MP2 in a quadruple-zeta one, in PySCF, 5 runs (3 to 12 atoms): 6 to 98 s each on 8 vCPUs (AMD EPYC).", "CCSD(T) of a molecule or a capped cluster in a triple-zeta basis, with MP2 in a quadruple-zeta one, in PySCF, 3 runs (19 atoms): 412 to 478 s each on 16 vCPUs (Intel Xeon)."]}